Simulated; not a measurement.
{"formula": "C20H20CdN2O8", "space_group": "P-1", "property": "refractive index and optical absorption", "method": {"name": "r²SCAN+rVV10 by independent particles, moved to HSE06's gap, without excitons, local fields, phonons or spin–orbit coupling", "program": "dft", "known_error": "In our tests on 54 crystals with direct gaps over 1.2 eV, it missed the refractive index measured below the gap by 3% on average, while Abbe numbers were about a quarter too high, and absorption near the edge was often only half the measured."}, "notes": ["Local fields would lower the index and the absorption most for light polarised perpendicular to its layers. In our tests on four layered semiconductors, that index less the one within the layers was 0.2 to 0.6 too high, so a large birefringence may be half the real one, and a small one many times too small or of the wrong sign.", "The onsets share the error of HSE06's gap. In our tests on 150 semiconductors to which it gave 1 to 4 eV, HSE06 missed the measured gap by 0.3 eV on average, and was up to about 1 eV too narrow in ionic ones.", "Coordinates of k are in the reciprocal axes of the conventional cell.", "The remaining notes are on the crystal's structure and ground state.", "The gap in r²SCAN+rVV10 is typically 20 to 30% too narrow, by our tests."], "caution": "Some of these results are doubtful; see the notes after them.", "values": {"refractive_index_at_long_wavelengths": 1.77, "electronic_permittivity": 3.13, "refractive_index_at_589_nm": 1.82, "refractive_index_at_589_nm_by_polarisation": {"at 32° from b": 1.65, "at 14° from a": 1.84, "at 44° from c": 1.94}, "birefringence_at_long_wavelengths": 0.256, "birefringence_at_589_nm": 0.296, "abbe_number": null, "onset_of_direct_absorption_at_1_per_μm_eV": 3.71, "onset_above_band_gap_eV": 1.08, "onset_of_direct_absorption_at_10_per_μm_eV": 4.41, "direct_absorption_at_589_nm_per_μm": 0, "efficiency_of_an_ideal_solar_cell_0.5_μm_thick_by_direct_absorption_percent": 2.1}, "structure": {"cell": {"a": 5.702, "b": 8.022, "c": 10.89, "alpha": 105.05, "beta": 97.14, "gamma": 99.75}, "sites": [["N", "2i", 0.0028, 0.1993, 0.1983], ["H", "2i", 0.1316, 0.7714, 0.3889], ["H", "2i", 0.1294, 0.9894, 0.595], ["H", "2i", 0.2377, 0.5568, 0.2591], ["H", "2i", 0.264, 0.2579, 0.9419], ["H", "2i", 0.3082, 0.7284, 0.8701], ["H", "2i", 0.3203, 0.5154, 0.6666], ["H", "2i", 0.3143, 0.146, 0.2838], ["H", "2i", 0.3287, 0.3523, 0.4967], ["H", "2i", 0.389, 0.54, 0.1252], ["H", "2i", 0.4719, 0.1478, 0.9332], ["Cd", "1a", 0, 0, 0], ["C", "2i", 0.0013, 0.4377, 0.437], ["C", "2i", 0.1411, 0.7137, 0.1351], ["C", "2i", 0.1704, 0.7075, 0.7864], ["C", "2i", 0.1771, 0.5884, 0.6701], ["C", "2i", 0.1772, 0.2242, 0.2997], ["C", "2i", 0.1833, 0.3409, 0.4191], ["C", "2i", 0.2947, 0.8694, 0.4369], ["C", "2i", 0.2917, 0.9928, 0.5527], ["C", "2i", 0.3254, 0.6315, 0.2006], ["C", "2i", 0.4943, 0.1244, 0.6162], ["O", "2i", 0.0745, 0.3637, 0.8873], ["O", "2i", 0.2274, 0.8539, 0.1075], ["O", "2i", 0.3502, 0.1838, 0.9848], ["O", "2i", 0.4652, 0.2434, 0.7254]], "relaxed_in": "r²SCAN+rVV10", "starting_structure": "a measured one from the Crystallography Open Database"}, "ground_state": {"method": "r²SCAN+rVV10", "program": "dft", "energy_above_hull_meV_per_atom": 189, "magnetic_order": "none"}, "notes_on_the_results": {"notes": ["Every transition is moved up by 0.83 eV, which makes the least direct gap 2.64 eV, as in HSE06. That is also its band gap, to within 0.02 eV.", "The transition across r²SCAN+rVV10's least direct gap, at the zone-boundary point k = (0.5, −0.5, 0.5), is forbidden or nearly so: its Kane energy 2|p|²/m is under 0.01 eV. The first transition at that point whose mean Kane energy is 1 eV or more lies 2.09 eV higher.", "Direct absorption that is under 1 per μm, but can still matter in a thick piece, begins at the least direct gap of 2.64 eV.", "Some polarisation reaches 1 per μm at 2.84 eV, but from 2.94 to 3.59 eV none does, and only at 4.30 eV do they all. The first polarisation lies nearly perpendicular to the bc plane and the last at 24° from c, 67° apart. In between, the strongest absorption falls back to 0.00 per μm, at 3.14 eV.", "Up to 10 eV, the mean ε₂, smoothed, has 6 peaks, of which the lowest in energy and the most prominent are 4.2 at 4.9 eV, 2.5 at 5.5 eV, 2.9 at 6.0 eV and 2.8 at 6.8 eV.", "The mean index rises by 0.0430 from 656 to 486 nm, for an Abbe number of 19.0, which doesn't count, since the crystal absorbs at or near those wavelengths.", "Sunlight (AM1.5G) offers 4.8 mA/cm² above the band gap of 2.63 eV, of which a film 500 nm thick on a mirror, with no reflection at its front, absorbs 1.0. With only the radiative loss of a perfect absorber with that gap, a film's efficiency would be 2.1%.", "A weaker band lies below the main absorption, and the onset at 1 per μm may be either's.", "The remaining notes are on the crystal's structure and ground state.", "Its volume ends 5% smaller than in the measured structure from which it began. The calculation leaves out thermal and zero-point expansion."]}, "run_times": {"this_property": ["HSE06 single point with band energies (51 atoms, 24 k-points, bands at 5 k-points): 38 s on 32 vCPUs (AMD EPYC).", "r²SCAN+rVV10 single point with independent-particle optics, 2 runs (51 atoms, 45 k-points): 30 s (1 k-point for the optics, 65 empty bands) and 5.0 min (118 empty bands) on 16 vCPUs (AMD EPYC).", "Together these used 1.8 vCPU-hours."]}}